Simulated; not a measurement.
{"formula": "NaGa(NH2)4", "space_group": "P2_1/c", "property": "large polarons", "method": {"name": "r²SCAN+rVV10, by Fröhlich's model and Feynman's solution of it, from the band masses, the Born charges and the vibrations at Γ, with the response to a field in r²SCAN", "program": "dft", "known_error": "In our tests on six simple semiconductors and halides, the electrons' coupling lay within 20% of the value that follows from measurements in five (listed by Devreese, arXiv:cond-mat/0004497) and was half of it in CuCl (whose measured phonon we took from memory), and holes, edges of d or f bands and compounds of Pb, Bi or Po weren't tested."}, "notes": ["Masses are in electron masses, at the polar phonons' energy from each band edge, and α is the Fröhlich coupling. The model leaves out short-range forces, which can trap a carrier whatever its α.", "Here k is in the reciprocal vectors of the cell that is given.", "The remaining notes are on the crystal's structure and ground state.", "The gap in r²SCAN+rVV10 is typically 20 to 30% too narrow, by our tests."], "caution": "Some of these results are doubtful; see the notes after them.", "structure": {"cell": {"a": 7.211, "b": 5.69, "c": 13.078, "beta": 94.91}, "sites": [["Na", "4e", 0.1888, 0.3241, 0.1725], ["Ga", "4e", 0.2776, 0.6597, 0.3568], ["N", "4e", 0.0834, 0.7581, 0.4402], ["N", "4e", 0.2294, 0.7456, 0.2154], ["N", "4e", 0.2508, 0.177, 0.8555], ["N", "4e", 0.5266, 0.7521, 0.403], ["H", "4e", 0.1117, 0.5757, 0.9657], ["H", "4e", 0.0967, 0.6602, 0.5056], ["H", "4e", 0.191, 0.2366, 0.918], ["H", "4e", 0.0984, 0.6931, 0.6962], ["H", "4e", 0.3181, 0.8692, 0.1918], ["H", "4e", 0.3718, 0.2681, 0.8535], ["H", "4e", 0.53, 0.5729, 0.92], ["H", "4e", 0.4361, 0.1734, 0.0283]], "relaxed_in": "r²SCAN+rVV10", "starting_structure": "a calculated one from the Materials Project"}, "values": {"electron_frohlich_coupling": null, "electron_polaron_binding_meV": null, "electron_polaron_mass_m_e": null, "hole_frohlich_coupling": null, "hole_polaron_binding_meV": null, "hole_polaron_mass_m_e": null, "mean_longitudinal_polar_phonon_meV": null}, "ground_state": {"method": "r²SCAN+rVV10", "program": "dft", "energy_above_hull_meV_per_atom": 1, "magnetic_order": "none"}, "notes_on_the_results": {"notes": ["A vibration at Γ is too near zero to tell whether the crystal would distort. It lies at 60i cm⁻¹, and its kinetic energy is 35% Na, 33% N and 30% H.", "ε∞ is 2.55. What follows is for the undistorted crystal, and leaves out any vibration that stays imaginary with the long wave's own field. By the others, 1/ε∞ − 1/ε₀, as a mean over directions, is 0.159. The longitudinal polar modes that screen most lie between 21 and 94 meV. One mean stands for them only roughly. Of all this, only ε∞ counts as a value.", "Electrons, at Γ: the conductivity mass is 0.44, and α uses ⟨√m⟩² = 0.44. Summed over the polar modes, α is 1.76, and with a mean phonon of 54 meV the length √(ħ/2mω) is 12.7 Å. The polaron is bound by 96.5 meV, and its mass is 0.61. None of these numbers for the electrons counts as a value, since the crystal may distort.", "Holes, at a point near k = (0.12, 0.02, −0.43): the conductivity mass is 5.3, and α uses ⟨√m⟩² = 10. Summed over the polar modes, α is 8.39, and with a mean phonon of 54 meV the length √(ħ/2mω) is 2.7 Å. The polaron is bound by 556 meV, and its mass is 220. By direction and band, the masses run from about 4.8 to 23 or more, so one mass stands for them only roughly. The polaron's binding and mass are unsure, since so strongly coupled a carrier may well trap itself and hop, which a large polaron's model doesn't describe. None of these numbers for the holes counts as a value, since the crystal may distort, and since their band is so far from a parabola that the fitted conductivity mass may be far too light.", "The remaining notes are on the crystal's structure and ground state.", "The crystal's relaxation moved far from the starting structure."]}, "run_times": {"this_property": ["r²SCAN+rVV10 finite-difference Γ-point phonons with their ground state (56 atoms, 24 k-points): 18 min on 16 vCPUs (Intel Xeon).", "r²SCAN DFPT permittivity and Born charges with their ground state (56 atoms, 24 k-points, further k-points of its own for the field's response): 36 s on 16 vCPUs (Intel Xeon).", "r²SCAN+rVV10 single point with band energies, 3 runs (56 atoms, 24 k-points): from 8 s (bands at 1 k-point) to 80 s (bands at 393 k-points) on 16 vCPUs (Intel Xeon), summing to 2.3 min.", "Together these used 5.6 vCPU-hours."]}}